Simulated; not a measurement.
{"formula": "BiInSe3", "space_group": "R3m", "property": "lattice thermal conductivity", "of": {"temperature_K": 600}, "method": {"name": "the phonons' Boltzmann equation with three-phonon, four-phonon and isotope scattering, and wave-like tunnelling between branches, on forces from r²SCAN+rVV10", "program": "The DFT code, phono3py 4.13 and FourPhonon 1.3, with our own scripts for the force constants", "known_error": "In our tests near 300 K, some in PBEsol, crystals that were too anharmonic for this method or had imaginary modes came out at 0.3 to 4 times the measured value."}, "notes": ["The crystal is taken as perfectly ordered, and any mixing of its elements on one kind of site, as in a solid solution, would usually lower the conductivity, and greatly if their masses differ widely.", "An element's sites are numbered in the order in which the structure lists them.", "Wavevectors q are in the reciprocal axes of the conventional cell.", "The vibrations are calculated without spin–orbit coupling, which can shift them with such heavy atoms.", "The remaining notes are on the crystal's structure and ground state.", "The ground state's two gaps alone don't show whether spin–orbit coupling has inverted the bands.", "Without spin–orbit coupling, the gap in r²SCAN+rVV10 of a compound of Pb, Bi or Po can be far wider than the real one, as it is in PbTe and Bi₂Te₃.", "With spin–orbit coupling a gap in r²SCAN+rVV10 is usually too narrow, unless the bands are inverted, so it needn't be nearer the real one than the gap without."], "caution": "Some of these results are doubtful; see the notes after them.", "values": {"conductivity_W_per_m_K": null}, "structure": {"cell": {"a": 4.046, "c": 28.743}, "sites": [["Bi", "3a", 0, 0, 0], ["In", "3a", 0, 0, 0.2021], ["Se", "3a", 0, 0, 0.3886], ["Se", "3a", 0, 0, 0.5968], ["Se", "3a", 0, 0, 0.8232]], "relaxed_in": "r²SCAN+rVV10", "starting_structure": "a calculated one from the Materials Project"}, "ground_state": {"method": "r²SCAN+rVV10", "program": "dft", "energy_above_hull_meV_per_atom": 4, "magnetic_order": "none"}, "notes_on_the_results": {"notes": ["The conductivity isn't settled, since at 600 K the calculated widths of its phonons are on average 11.6% of their frequencies, and we trust this perturbation theory only up to 8%. The fitted force constants give no imaginary phonon.", "Much of the heat would pass by tunnelling between modes, which this method overestimates in a crystal of weakly bound layers, chains or molecules. The solution itself came to 0.56 W/(m K), as a mean over directions. That and the figures below may be far off, and count as no values. In our tests, crystals that were too anharmonic mostly came out at 0.4 to 0.9 times their measured conductivities, but CuI at 4 times. The force constants were fitted to the forces in 166 randomly displaced supercells, with Born charges found by perturbation theory with r²SCAN.", "By direction, the solution came to 0.69 W/(m K) in the plane of a and b, and 0.30 along c. The lowest isn't settled, since much of it is tunnelling between modes, which this method overestimates across weakly bound layers or chains.", "The heat capacity is 1.51 MJ/(m³ K). In displacements as large as classical thermal motion's, the cubic forces are 27% of the harmonic ones. The strongest bonds set that figure, which says little of a loosely held atom. Over all the modes, most of which carry little heat, the phonons' widths are on average 11.6% of their frequencies. Four-phonon collisions make 19% of the scattering of those that carry the heat.", "Half of the heat is carried by phonons below 29 cm⁻¹, and nine tenths below 94, in a spectrum that reaches 198. Half is carried by free paths of over 6.7 nm, in modes that hold 1.1% of the heat capacity. Half is carried by phonons that are faster than 1.5 km/s, and half by those that live longer than 3.5 ps. These medians follow whichever modes still carry the heat, so more scattering can raise them.", "By frequency, in steps of 20 cm⁻¹ from zero, the shares of the heat are 30, 38, 15, 4, 3, 3 and 1%, with 5% above 140. By branch, counted from the lowest at each wavevector, the first 6 carry 26, 21, 31, 5, 4 and 2%, and the other 9 together 11%.", "These are the 8 modes with the largest shares of the heat on this mesh of 2,601 wavevectors, each with its number of equivalent wavevectors, its frequency, speed and lifetime, and their joint share: branch 3 at q = (0, 0, 1/3), ×2, 9 cm⁻¹, 2.2 km/s, 130 ps, 5.3%; branch 3 at q = (1/17, 0, 1/3), ×6, 20 cm⁻¹, 3.1 km/s, 14 ps, 4.1%; branch 3 at q = (1/17, 0, 0), ×6, 20 cm⁻¹, 3.4 km/s, 8.6 ps, 3.7%; branch 1 at q = (1/17, 0, 0), ×6, 7 cm⁻¹, 1.4 km/s, 29 ps, 2.2%; branch 1 at q = (0, 1/17, 1/3), ×6, 9 cm⁻¹, 1.4 km/s, 37 ps, 2.2%; branch 3 at q = (1/17, 0, 2/3), ×6, 23 cm⁻¹, 2.5 km/s, 12 ps, 1.9%; branch 3 at q = (0, 1/17, 1/3), ×6, 21 cm⁻¹, 3.2 km/s, 5.4 ps, 1.7%; branch 1 at q = (1/17, 0, 1/3), ×6, 10 cm⁻¹, 1.5 km/s, 18 ps, 1.3%. The modes nearest Γ also stand for the longer waves that the mesh misses, so their shares, and those of the lowest frequencies, depend on the mesh. The four-phonon rates are sampled at random, so the lifetime and share of a mode that is scattered mostly that way can be far off.", "It would be 18% higher without four-phonon scattering, the same with one isotope of each element, and 1% lower by relaxation times, which treat every collision as resisting the flow. Tunnelling between modes gives 32% of it, or 0.18 W/(m K), which is left out of the shares of the heat above. Our own correction for the longest sound waves, which phono3py's mesh samples poorly, gives 6% of the conductivity. In grains of 100 nm, whose walls scatter every phonon, it is 0.51 W/(m K), or 91% as much. Of the heat in those grains, tunnelling aside, half is carried below 33 cm⁻¹ and nine tenths below 102, and the lowest three branches carry 75%. Tunnelling isn't calculated again for the mean values without four-phonon scattering, with one isotope of each element and in grains, but is held at 0.18 W/(m K).", "By the fitted force constants, the lowest optical mode at Γ is 40 cm⁻¹, moving the atoms mostly perpendicular to c, with 37% of its kinetic energy on In, 33% on Se (24% on Se3) and 30% on Bi; and the lowest mode of the waves that double the cell, at q = (0, 0, 3/2), is 17 cm⁻¹, moving the atoms mostly perpendicular to c, with 46% of its kinetic energy on Bi, 37% on Se (15% on Se1 and 13% on Se2) and 17% on In. Under 40 cm⁻¹ the fit can be off by tens of cm⁻¹, and can hide a weak instability.", "At 600 K its phonons are strongly damped. Heat then also shifts their frequencies, which is left out, and can change the value by a third or more.", "A separate calculation of its harmonic spectrum, by frozen waves, found no imaginary mode at its own wavevectors."]}, "run_times": {"this_property": ["Drawing of randomly displaced supercells: 1 s on 4 vCPUs (Intel Xeon).", "r²SCAN+rVV10 single point, 88 runs: from 7 s (30 atoms, 2×2×2 k-mesh) to 29 s (30 atoms, 36 k-points) on 16 vCPUs (AMD EPYC), summing to 17 min.", "r²SCAN+rVV10 single point, 82 runs: from 11 s (20 atoms, 2×2×2 k-mesh) to 29 s (20 atoms, 16 k-points) on 4 vCPUs (AMD EPYC), summing to 26 min.", "r²SCAN DFPT permittivity and Born charges with their ground state (5 atoms, 200 k-points, further k-points of its own for the field's response): 19 s on 16 vCPUs (AMD EPYC).", "phono3py and FourPhonon, phonon Boltzmann transport with three-phonon scattering and randomly sampled four-phonon processes, after a fit of force constants to given forces (5 atoms, 2,601 three-phonon q-points): 3.8 min on 16 vCPUs (Intel Xeon).", "Together these used 7.4 vCPU-hours."]}}